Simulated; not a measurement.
{"formula": "La5AuAl19", "space_group": "I4mm", "property": "optical response and colour of a metal", "method": {"name": "r²SCAN", "program": "dft", "known_error": "In our tests on 21 metals, its reflectance near 633 nm missed the measured one by 4 percentage points in the median, but by 19 to 28 in copper, TiN and AuAl₂, and in an earlier test by 38 in VN."}, "notes": ["The spectrum is that of independent particles, without local fields or spin–orbit coupling. The free electrons' damping isn't calculated, but taken as 0.1 eV. The transitions between bands are smeared by 0.1 eV, and their lifetimes, which would smooth peaks and dips, are left out.", "A reflectance is a flat surface's at normal incidence, and the colour is that of its mirror reflection in daylight. They and ε are means over polarisations. The film is free-standing and has that mean ε, and the sunlight is AM1.5G. The sphere is far smaller than the wavelength, and a value for a range is a mean over photon energy. The dip is the lowest clear local minimum from 390 to 750 nm, and its place is only rough.", "r²SCAN misplaces the f levels of La, so the transitions from or to them are unreliable.", "The lowest plasmon is taken as the first energy at which ε₁ rises through zero with an ε₂ under 2, or under 5 if that zero is sharp. The strongest peak of energy loss can lie far higher. Over 8 eV ε₁ often grazes zero, so the plasmon can be many eV wide, and another zero could have counted. Its energy hasn't been tested against measurement."], "values": {"unscreened_plasma_energy_of_free_electrons_eV": 3.14, "least_unscreened_plasma_energy_over_polarisations_eV": 2.61, "polarisation_of_plasmon_and_onset": "across c", "lowest_plasmon_eV": 13.4, "interband_onset_eV": null, "reflectance_percent": {"450 nm": 62, "550 nm": 58, "633 nm": 60, "650 nm": 60}, "permittivity_at_633_nm": {"ε1": -3.3, "ε2": 26}, "dip_in_reflectance": {"wavelength_nm": 520, "reflectance_percent": 58}, "interband_ε2": {"0.5 eV": 83, "0.75 eV": 56, "1 eV": 49, "1.25 eV": 37, "1.5 eV": 29, "2 eV": 26, "3 eV": 19, "5 eV": 7.1}, "plasmonic_quality_−ε1/ε2_at_633_nm": 0.12, "colour_CIELAB": {"L*": 81, "a*": 3, "b*": -2, "C*": 3}, "sunlight_absorbed_by_an_opaque_piece_percent": 36, "daylight_through_a_10_nm_film_percent": 18, "width_of_hyperbolic_range_eV": 0.0, "absorption_of_a_small_sphere_in_water_um2_per_um3": {"400 to 700 nm": 11, "700 to 1350 nm": 4.4}, "mean_interband_ε2_from_800_to_2500_nm": 48}, "structure": {"cell": {"a": 4.364, "c": 55.507}, "sites": [["La", "2a", 0, 0, 0], ["La", "2a", 0, 0, 0.1982], ["La", "2a", 0, 0, 0.3997], ["La", "2a", 0, 0, 0.5976], ["La", "2a", 0, 0, 0.7989], ["Au", "2a", 0, 0, 0.4743], ["Al", "2a", 0, 0, 0.0745], ["Al", "2a", 0, 0, 0.1207], ["Al", "2a", 0, 0, 0.2757], ["Al", "2a", 0, 0, 0.3219], ["Al", "2a", 0, 0, 0.5194], ["Al", "2a", 0, 0, 0.675], ["Al", "2a", 0, 0, 0.7214], ["Al", "2a", 0, 0, 0.8759], ["Al", "2a", 0, 0, 0.9219], ["Al", "4b", 0, 0.5, 0.0476], ["Al", "4b", 0, 0.5, 0.1479], ["Al", "4b", 0, 0.5, 0.2486], ["Al", "4b", 0, 0.5, 0.3489], ["Al", "4b", 0, 0.5, 0.4499]], "relaxed_in": "r²SCAN", "starting_structure": "a guess, made by putting other elements into another crystal's structure, and relaxing or resizing it with learned potentials"}, "ground_state": {"method": "r²SCAN", "program": "dft", "energy_above_hull_meV_per_atom": 5, "magnetic_order": "none"}, "notes_on_the_results": {"notes": ["The free electrons' plasma energy is 3.14 eV (3.4 across c and 2.6 along c). The plasmon is given for light polarised across c, where the crystal conducts best. With the transitions between bands, the lowest plasmon lies at 13.40 eV, where that polarisation's ε₁ rises through zero and ε₂, with the free electrons' part, is 0.22.", "For light polarised across c, the ε₂ of the transitions between bands is already over 1 at 0.3 eV, the lowest energy that is looked at, so no onset is given. A clear window, in which it stays under 1 just above the plasmon, is looked for only where the plasmon lies under 5 eV.", "At 633 nm, depending on the polarisation, it reflects 61% across c and 58% along c, a contrast of 3 points.", "The absorption of a small sphere of it in water has no strong, clear peak between 0.5 and 5 eV, but rises to 68 μm² per μm³ by 5 eV. The sphere's plasmon needs ε₁ near −3.5 and a small ε₂.", "From 1.51 eV to 1.72 eV, ε₁ is negative for one polarisation and positive for another. But to count as hyperbolic it has to be larger in size than ε₂ in both, and no such range is 0.05 eV wide. Within that stretch it comes nearest at 1.60 eV, where ε is −6.5 + 29i across c and 0.99 + 26i along c."]}, "run_times": {"this_property": ["r²SCAN single point with independent-particle optics (25 atoms, 121 k-points, 277 bands, k·p interpolation between the k-points): 2.0 min on 16 vCPUs (AMD EPYC)."]}}